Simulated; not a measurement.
{"formula": "Ba2(O2)F2", "space_group": "C2/m", "property": "Bader charges", "method": {"name": "r²SCAN, with Bader's analysis of the density", "program": "our DFT code", "known_error": "In our tests on over 100 crystals, our DFT code's and VASP's mean charges of an element differed by 0.01 e in the median, and by about 0.3 e at most, in perchlorates, where our DFT code's match a calculation with all the electrons."}, "notes": ["A Bader charge is not an oxidation state: in a salt it's usually smaller, and in an alloy it also counts how the atoms share the space.", "Our own script averages the atoms' charges, and gives any maximum of the density on a bond between two like atoms of a non-metal or metalloid to those atoms.", "The remaining notes are on the crystal's structure and ground state.", "The gap in r²SCAN is typically 20 to 30% too narrow, by our tests."], "structure": {"cell": {"a": 7.756, "b": 4.047, "c": 6.93, "beta": 96.12}, "sites": [["Ba", "4i", 0.1385, 0, 0.2334], ["O", "4i", 0.425, 0, 0.0571], ["F", "4i", 0.1713, 0, 0.621]], "relaxed_in": "r²SCAN", "starting_structure": "a calculated one from the Open Quantum Materials Database"}, "values": {"mean_charges_e": {"Ba": 1.66, "O": -0.8, "F": -0.86}, "mean_basin_volumes_Å3": {"Ba": 23.5, "O": 13.9, "F": 15.9}}, "ground_state": {"method": "r²SCAN", "program": "our DFT code", "energy_above_hull_meV_per_atom": 18, "magnetic_order": "none"}, "run_times": {"this_property": ["Our DFT code, r²SCAN single point with Bader charges (6 atoms, 384 k-points): 12 s on 4 vCPUs (AMD EPYC)."]}}